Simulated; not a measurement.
{"formula": "Er2OBr3", "space_group": "C2/m", "property": "orbital make-up of the electronic states", "method": {"name": "r²SCAN+rVV10, with Löwdin's projections of the states", "program": "our DFT code", "known_error": "In our tests on 61 crystals, our DFT code and VASP agreed within 0.05 eV on a centre and 1 point on a share nine times in ten, but another choice of orbitals often changes a share by 10 to 60% of itself, and typically moves a centre by 0.1 eV, or by 0.3 for an early metal's d and 0.7 for a metal's p."}, "notes": ["Our DFT code projects the states on free atoms' orbitals, made orthogonal by Löwdin's method, and our own script averages over energy, so counts and shares are approximate.", "A shell's centre is the mean energy of the middle 80% of its filled states, over all its element's atoms, and its marks are the means around their 10% and 90% points. Its count includes its share of the bonds, so a formally empty shell has one too.", "What a shell has below the lowest energy that is counted, as in the 2s bands of N, O and F, is left out, so its count can be short.", "Energies are from the valence-band top, and states are counted down to −12 eV. A shell may have gaps between its marks, so its centre is a mean and needn't be a level. Weight in a distant band can pull a mark far out, and the centre too.", "The shares of the highest filled and the lowest empty state are means over any states that are degenerate with them. Those within 0.3 eV can differ, since a flatter band nearby can outweigh that state.", "The rest of the states lies in shells that aren't named, such as most elements' outer s, or in no orbital, as between the atoms. Most metals' empty p shells aren't projected on, so their neighbours' counts and shares take in part of that weight.", "The d shell of Er is wide enough to take in part of the neighbours' states, so its weight in the filled states can be too high.", "These states are calculated without spin–orbit coupling, which would split Br 4p.", "The remaining notes are on the crystal's structure and ground state.", "Er is calculated as trivalent, with its 4f electrons held in the core, so their moment and levels are left out. Its PAW file is pslibrary's, regenerated with an added f projector that was set by agreement with VASP.", "The gap of a halide in r²SCAN+rVV10 is typically 25 to 35% too narrow, by our tests."], "values": {"filled_shells": {"Er 5d": {"electrons_per_atom": 1.5, "centre_eV": -4.54, "lower_mark_eV": -6.6, "upper_mark_eV": -0.1}, "O 2p": {"electrons_per_atom": 4.9, "centre_eV": -5.88, "lower_mark_eV": -6.8, "upper_mark_eV": -4.5}, "Br 4p": {"electrons_per_atom": 5.3, "centre_eV": -4.83, "lower_mark_eV": -6.3, "upper_mark_eV": -3.6}}, "shares_within_0.3_eV_of_the_valence_band_top_percent": {"Er 5d": 73, "Br 4p": 8, "O 2p": 7, "the rest": 12}, "shares_within_0.3_eV_of_the_conduction_band_bottom_percent": {"Er 5d": 76, "Br 4p": 12, "O 2p": 1, "the rest": 11}, "shares_of_the_highest_filled_state_percent": {"Er 5d": 78, "O 2p": 10, "Br 4p": 4, "the rest": 8}, "shares_of_the_lowest_empty_state_percent": {"Er 5d": 75, "Br 4p": 13, "O 2p": 1, "the rest": 11}}, "structure": {"cell": {"a": 16.65, "b": 3.858, "c": 10.706, "beta": 121.58}, "sites": [["Er", "4i", 0.0756, 0, 0.4557], ["Er", "4i", 0.3695, 0, 0.2208], ["O", "4i", 0.081, 0, 0.6682], ["Br", "4i", 0.1643, 0, 0.0135], ["Br", "4i", 0.2765, 0, 0.3842], ["Br", "4i", 0.455, 0, 0.7667]], "relaxed_in": "r²SCAN+rVV10", "starting_structure": "a calculated one from the Alexandria database"}, "ground_state": {"method": "r²SCAN+rVV10", "program": "our DFT code", "energy_above_hull_meV_per_atom": 13, "magnetic_order_without_4f_moments": "none"}, "run_times": {"this_property": ["Our DFT code, r²SCAN+rVV10 single point with density of states (12 atoms, 7×7×7 k-mesh, 15×15×15 k-mesh for the density of states): 3.7 min on 16 vCPUs (Intel Xeon)."]}}